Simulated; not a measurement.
{"formula": "Sc6Sb2As3Te", "space_group": "C2/m", "property": "Mössbauer parameters", "of": {"nucleus": "121Sb"}, "method": {"name": "r²SCAN", "program": "dft", "known_error": "In our tests its isomer shifts missed 16 measured ones by 0.5 mm/s on average, and its quadrupole couplings missed 83 measured ones of various elements, three of them Sb's, by 10% in the median."}, "notes": ["The parameters are for atoms at rest. Velocities are for the γ ray of 37.13 keV. The coupling is eQVzz, for the ground level's tabulated quadrupole moment Q of −543 mb (Stone, IAEA, INDC(NDS)-0833, 2021).", "The isomer shift is against InSb, from the density at the nucleus by a straight line that is fitted to the measured shifts of 16 sites. In our tests that line put InSb itself at +0.47 mm/s, and not at zero. How well it ranks similar crystals hasn't been tested.", "Spin–orbit coupling is left out, which can move the gradients at and beside Sb and Te. In our tests it moved some heavy elements' by next to nothing, and Bi's in Bi₂Se₃ by over half."], "caution": "Some of these results are doubtful; see the notes after them.", "structure": {"cell": {"a": 17.551, "b": 3.993, "c": 8.067, "beta": 103.99}, "sites": [["Sc", "4i", 0.1625, 0, 0.0948], ["Sc", "4i", 0.174, 0, 0.5737], ["Sc", "4i", 0.4955, 0, 0.7689], ["Sb", "4i", 0.3337, 0, 0.1674], ["As", "2a", 0, 0, 0], ["As", "4i", 0.3346, 0, 0.6663], ["Te", "2c", 0, 0, 0.5]], "relaxed_in": "r²SCAN", "starting_structure": "a calculated one from the Alexandria database"}, "values": {"sites": {"Sb": {"isomer_shift_mm_per_s": 1.32, "quadrupole_coupling_mm_per_s": 0.47, "Vzz_1e21_V_per_m2": -1.08, "asymmetry": 0.29, "Vzz_axis": "at 48° to its shortest bond (to Sc)"}}}, "ground_state": {"method": "r²SCAN", "program": "dft", "energy_above_hull_meV_per_atom": 21, "magnetic_order": "none"}, "notes_on_the_results": {"notes": ["At Sb, a coarser mesh of k-points changes the quadrupole coupling by 0.09 mm/s.", "By Löwdin's projections, Sb's valence shell holds 1.60 s and 4.08 p electrons, of which the p orbital along the axis of Vzz holds 1.37 electrons, and the two across it 1.35 each on average. These counts move charge from anions to cations, so they compare only between sites with like neighbours, and to about 0.03 electron. In our tests an imbalance of under 0.2 electron followed the gradient poorly. In a few test crystals an s electron was worth about −19 mm/s of shift, and a p electron +1."]}, "run_times": {"this_property": ["r²SCAN single point with electric field gradients, 2 runs (12 atoms): 19 s (405 k-points) and 29 s (756 k-points) on 16 vCPUs (AMD EPYC).", "r²SCAN single point (12 atoms, 405 k-points): 25 s on 16 vCPUs (AMD EPYC).", "Together these used 19 vCPU-minutes."]}}